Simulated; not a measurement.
{"formula": "KMgAsI6", "space_group": "P312", "property": "relaxed structure and formation energy", "method": {"name": "r²SCAN+rVV10", "program": "our DFT code"}, "notes": ["A learned potential took the relaxation's first steps, and DFT finished it. No distortion of lower symmetry was looked for, except any that an order of spins or orbitals brings, so the crystal may be unstable against one.", "The values with spin–orbit coupling rest on a further run, with no atom moved. All the others leave it out. In our tests on six compounds, our DFT code and VASP differed by 0.01 eV per atom on average in the coupling's effect on the formation energy.", "The hull is built from a list of measured and predicted phases of these elements, in the same method. Most of those were relaxed by a learned potential and then loosely by DFT, which in a few left the potential's cell as it was.", "The formation energy is relative to bcc K, hcp Mg, grey As and solid I₂.", "Our list of phases has no other structure of this formula, so none was compared.", "The gap of a halide in r²SCAN+rVV10 is typically 25 to 35% too narrow, by our tests.", "With spin–orbit coupling a gap in r²SCAN+rVV10 is usually too narrow, so it needn't be nearer the real one than the gap without."], "structure": {"cell": {"a": 7.435, "c": 7.468}, "sites": [["K", "1a", 0, 0, 0], ["Mg", "1d", "1/3", "2/3", 0.5], ["As", "1f", "2/3", "1/3", 0.5], ["I", "6l", 0.3698, 0.003, 0.7236]], "relaxed_in": "r²SCAN+rVV10", "before_relaxation": {"source": "a calculated one from the Alexandria database", "space_group": "P312", "cell": {"a": 7.533, "c": 7.905}, "sites": [["K", "1a", 0, 0, 0], ["Mg", "1d", "1/3", "2/3", 0.5], ["As", "1f", "2/3", "1/3", 0.5], ["I", "6l", 0.3718, 0.0033, 0.7126]]}}, "values": {"formation_energy_eV_per_atom": -0.831, "energy_above_hull_meV_per_atom": 41, "cohesive_energy_eV_per_atom": 2.44, "band_gap_eV": 2.63, "gap_is_direct": false, "least_direct_gap_eV": 2.66, "density_g_per_cm3": 4.18, "volume_Å3_per_atom": 39.72, "magnetic_order": "none", "formation_energy_with_spin_orbit_eV_per_atom": -0.818, "band_gap_with_spin_orbit_eV": 2.38, "least_direct_gap_with_spin_orbit_eV": 2.4, "dimensions_of_bonding": 3, "is_polar": false, "nearest_neighbours_Å": {"As–I": 2.88, "Mg–I": 2.9, "K–I": 3.43}, "neighbours": {"K": "6 I at 3.43 Å [KI₆ octahedron]", "Mg": "6 I at 2.90 Å [MgI₆ octahedron, angles 84 to 97°]", "As": "6 I at 2.88 Å [AsI₆ octahedron, angles 85 to 97°]", "I": "1 As at 2.88 Å, 1 Mg at 2.90 Å and 1 K at 3.43 Å"}, "lowest_mixture_of_other_formulas": [{"formula": "KMgI3", "space_group": "Pnma", "share_of_atoms": 0.556, "formation_energy_eV_per_atom": -1.411, "structure_is_from": "Alexandria"}, {"formula": "AsI3", "space_group": "R-3", "share_of_atoms": 0.444, "formation_energy_eV_per_atom": -0.198, "structure_is_from": "the Materials Project"}], "energy_above_that_mixture_meV_per_atom": 41}, "notes_on_the_results": {"notes": ["Through its 6 I, Mg shares edges with 3 As. Through its 6 I, As shares edges with 3 Mg. That count leaves out K.", "No moments survive from a start with parallel spins.", "The band gap is indirect, from a point near k = (0.18, 0.18, 0.36) to a point near k = (0.31, 0.31, 0.21). At their nearest, the two edges' k-points lie 0.26 Å⁻¹ apart. The least direct gap lies at a point near k = (0.25, 0.25, 0.27). Here k is in the reciprocal axes of the conventional cell."], "on_the_method": {"known_error": "On compounds with a large volume per atom in our tests, it missed measured formation enthalpies by 0.06 eV per atom and volumes by 1.7% on average. Its competing phases and elements may have used any of our builds. Put on one zero, their energies agreed within 0.13 meV per atom in nine of ten, but about one magnetic run in fifty ended in another state."}}, "run_times": {"relaxation_and_ground_state": ["The learned potential PET-MAD, first guess at the structure, which DFT may not use (9 atoms): 15 s on 4 vCPUs (AMD EPYC).", "Our DFT code, r²SCAN+rVV10 single point, 2 runs (9 atoms, 3×3×3 k-mesh): 15 s and 37 s (spin-polarised) on 4 vCPUs (Intel Xeon).", "Our DFT code, r²SCAN+rVV10 relaxation (9 atoms, 3×3×3 k-mesh, 7 steps): 37 s on 4 vCPUs (Intel Xeon).", "Our DFT code, r²SCAN+rVV10 relaxation (9 atoms, 5×5×5 k-mesh, 2 steps): 10 s on 16 vCPUs (Intel Xeon).", "Our DFT code, r²SCAN+rVV10 single point with band energies, 3 runs (9 atoms, 3×3×3 k-mesh): from 21 s (bands at 24 k-points) to 50 s (bands at 40 k-points) on 4 vCPUs (Intel Xeon), summing to 1.8 min.", "Our DFT code, r²SCAN+rVV10+SOC single point with band energies, 2 runs (9 atoms, 3×3×3 k-mesh): 10 s (with a search for the band edges over many further k-points) and 18 s (bands at 13 k-points) on 16 vCPUs.", "Together these used 24 vCPU-minutes."]}}